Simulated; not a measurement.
{"formula": "Sr2MnHfS5", "space_group": "Cmc2_1", "property": "altermagnetism and spin splitting", "method": {"name": "r²SCAN", "program": "dft", "known_error": "Its classing of a given order agreed with a second analysis for all 137 antiferromagnets in our tests, so it is as sure as the calculated order and structure."}, "notes": ["The values leave out spin–orbit coupling.", "The remaining notes are on the crystal's structure and ground state.", "r²SCAN can choose the wrong magnetic order, or give one to a crystal that really has none."], "caution": "The crystal's structure or ground state is in some doubt; see the notes after the results.", "values": {"is_altermagnet": false, "largest_spin_moment_within_a_sphere_μB": 4.03, "best_other_order_less_best_altermagnet_meV_per_magnetic_atom": -59}, "structure": {"cell": {"a": 3.903, "b": 17.074, "c": 12.56}, "sites": [["Sr", "4a", 0, 0.1006, 0], ["Sr", "4a", 0, 0.1276, 0.3618], ["Mn", "4a", 0, 0.4412, 0.2281], ["Hf", "4a", 0, 0.2136, 0.6496], ["S", "4a", 0, 0.0641, 0.6208], ["S", "4a", 0, 0.2787, 0.0122], ["S", "4a", 0, 0.302, 0.286], ["S", "4a", 0, 0.3579, 0.6728], ["S", "4a", 0, 0.5009, 0.3945]], "relaxed_in": "r²SCAN", "starting_structure": "a calculated one from the Alexandria database"}, "ground_state": {"method": "r²SCAN", "program": "dft", "energy_above_hull_meV_per_atom": 24, "magnetic_order": "antiferromagnetic"}, "notes_on_the_results": {"notes": ["In the calculated order, spins are opposed in all of the Mn–Mn pairs at 3.90 Å. The real crystal's pattern can be another.", "It isn't an altermagnet, since a translation takes one spin's atoms to the other's, which makes the two spins' bands the same at every k-point. Of the orders that were searched, the best altermagnet lies 59 meV per Mn higher. That compares the best order of each sort on the structure and k-points of the search's rougher runs, and so leaves out what each gains by relaxing.", "The remaining notes are on the crystal's structure and ground state.", "Without a U, the gap in r²SCAN of a compound with moments on an open d shell can be several times too narrow."]}}